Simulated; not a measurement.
{"title": "The binding of Mn–F pairs in Cu", "host": {"structure": "face-centred cubic", "space_group": "Fm-3m (225)", "sites_in_the_supercell": 108, "its_shortest_side_Å": 10.7}, "method": "Plane-wave PAW DFT in VASP 6.6.1, at 0 K and with no zero-point energy, in one periodic supercell of the ideal crystal. The learned potential PET-MAD proposed starts, and r²SCAN relaxed them. PBEsol and RPBE are single points on those structures, scaled to each one's own volume, and might themselves prefer others. All three share r²SCAN's corrections for a denser k-mesh and for elastic images. Relaxations were at a fixed lattice, at 420 eV on a 2×2×2 shifted mesh. The pairs' began shaken, and any symmetry that they nearly ended with was then made exact. The guests' values are from final single points at 500 eV, on a 4×4×4 shifted mesh, with Gaussian smearing of 0.2 eV extrapolated to none. The denser mesh is 6×6×6 shifted, with r²SCAN's density held, so VASP warns of its stress and forces, which aren't used. The potential relaxed 27 placings of the pair, and r²SCAN 3 of those: the nearest few, and the potential's lowest. So a lower form, or a bound one further apart, can have been missed. Sites are compared without the correction for images, with a replaced atom going to the bulk. Alone, Mn was relaxed with spin. The pairs were relaxed with spin, from one set of starting moments. A run with spin began with a few cycles of PBEsol+U, which aren't meant to converge, so that its moments started full. No value has a U.", "definitions": "A binding energy is the total energy of the two lone guests' cells, less that of the pair's cell and the perfect one, so it's positive where they attract. It's corrected for each cell's elastic energy with its periodic images, by point dipoles in an anisotropic continuum, from r²SCAN's stresses and stiffness in all three methods. Each guest is on the site that r²SCAN found lowest for it alone, of those listed as tried, and may shift in a pair. Only the lowest place of each sort is given, and another, such as a second kind of void, can lie within 0.03 eV. The host lacks only the atoms that the guests replace. No further vacancy, antisite or third guest takes part, and nothing precipitates, though any of those may lie far lower. Spins are collinear, with no spin–orbit coupling. A relaxation volume is that by which the free crystal would swell, and a moment is that in the atom's own sphere. A guest's neighbours are the host's atoms up to 0.35 Å beyond its nearest. A lone guest's offset of under 0.1 Å from its site may only be left from a shaken start.", "lab_check": "Pairs of two substitutional guests narrowly missed one of our marks against measurements. For five first-neighbour pairs of In in Cu and Ag, measured by perturbed angular correlation (tabulated by Baumvol et al., Phys. Rev. B 22, 5115), r²SCAN's mean error is 0.032 eV, or 29% of their mean binding, where the mark was 30%. But its mean error in their differences is 78% of the mean difference, where the mark was 70%. The sign is right in those five, and in five of six others of In in Ag (measured by Sternik and Królas). The sixth, In–Mn, attracts in the lab, while r²SCAN finds next to no binding. No other host, and no non-metal guest, was checked.", "known_errors": "The cell's size is probably the largest error. Going from 108 to 256 atoms moved r²SCAN's binding energy of the closest pair by 0.004 eV (2%) for Al–Al in Cu and 0.005 (10%) for Cu–Cu in Al, but by 0.08 (48%) for Ti–O in Al, whose greatest fell by 0.06 (60%). So one of under about 0.1 eV may be the cell's, even where the methods agree. Relaxing at the coarser settings can leave 0.02 eV, which is 20% of a weak binding of 0.1 eV. In five cases, denser meshes moved r²SCAN's by up to 0.024 eV (at most 14% of a case's largest), and the other two methods', with the shared correction, by up to 0.04 (at most 42%). In two, a higher cutoff with harder datasets moved them by up to 0.008 eV (5%). Those tests moved a lone guest's relaxation volume by up to 1.3 Å³ (20%). A harder search with the same potential, from another seed, found no lower pair in 6 of 6 cases. All these tests were in Al or Cu, but for one of the self-consistent mesh in Mo. Halving the smearing moves a binding energy by 0.005 eV on average (5% of a weak one), and by up to 0.025. No second code has repeated these values.", "host's_volume_per_atom_Å³": {"r²SCAN": 11.39, "PBEsol": 11.31, "RPBE": 12.41}, "lone_guests_in_r²SCAN": {"Mn": {"site": "in place of Cu", "neighbours_Å": "12 Cu at 2.56", "off_its_site_Å": 0.0, "Bader_charge": 0.72, "moment_μB": 3.93, "relaxation_volume_Å³": 3.6, "principal_elastic_dipoles_eV": [3.7, 3.7, 3.7]}, "F": {"site": "in place of Cu", "other_sites_tried_eV_above_it": {"between the sites": 0.93}, "neighbours_Å": "1 Cu at 2.26, 2 Cu at 2.35, 1 Cu at 2.45, 2 Cu at 2.49", "off_its_site_Å": 0.36, "Bader_charge": -0.75, "relaxation_volume_Å³": 0.9, "principal_elastic_dipoles_eV": [0.8, 0.9, 1.0]}}, "pairs": [{"distance_Å": 2.01, "binding_energy_eV": {"r²SCAN": 0.316, "PBEsol": 0.24, "RPBE": 0.28}, "of_which_the_corrections_eV": {"for_images": 0.004, "to_the_densest_mesh": -0.006}, "r²SCAN": {"their_sites'_distance_Å": 2.53, "shared_neighbours": 4, "change_in_relaxation_volume_Å³": 0.9, "host's_largest_move_Å": 0.12, "Mn": {"neighbours_Å": "5 Cu at 2.56, 1 Cu at 2.57, 1 Cu at 2.58, 1 Cu at 2.61, 2 Cu at 2.62, 1 Cu at 2.63", "off_its_site_Å": 0.02, "Bader_charge": 0.86, "moment_μB": 4.0}, "F": {"neighbours_Å": "1 Cu at 2.36, 2 Cu at 2.43, 1 Cu at 2.50, 1 Cu at 2.55, 1 Cu at 2.67", "off_its_site_Å": 0.5, "Bader_charge": -0.76, "moment_μB": 0.05}}}, {"distance_Å": 4.0, "binding_energy_eV": {"r²SCAN": -0.024, "PBEsol": -0.014, "RPBE": -0.011}, "of_which_the_corrections_eV": {"for_images": 0.001, "to_the_densest_mesh": -0.008}, "r²SCAN": {"their_sites'_distance_Å": 3.57, "shared_neighbours": 0, "change_in_relaxation_volume_Å³": 0.1, "host's_largest_move_Å": 0.07, "Mn": {"neighbours_Å": "6 Cu at 2.55, 6 Cu at 2.56", "off_its_site_Å": 0.0, "Bader_charge": 0.71, "moment_μB": 3.91}, "F": {"neighbours_Å": "1 Cu at 2.22, 1 Cu at 2.27, 1 Cu at 2.33, 1 Cu at 2.39, 1 Cu at 2.50, 1 Cu at 2.55", "off_its_site_Å": 0.44, "Bader_charge": -0.75, "moment_μB": 0.0}}}, {"distance_Å": 4.59, "binding_energy_eV": {"r²SCAN": 0.015, "PBEsol": 0.023, "RPBE": 0.022}, "of_which_the_corrections_eV": {"for_images": 0.001, "to_the_densest_mesh": -0.006}, "r²SCAN": {"their_sites'_distance_Å": 4.37, "shared_neighbours": 0, "change_in_relaxation_volume_Å³": 0.0, "host's_largest_move_Å": 0.06, "Mn": {"neighbours_Å": "4 Cu at 2.55, 7 Cu at 2.56, 1 Cu at 2.57", "off_its_site_Å": 0.01, "Bader_charge": 0.72, "moment_μB": 3.92}, "F": {"neighbours_Å": "1 Cu at 2.23, 1 Cu at 2.31, 1 Cu at 2.37, 1 Cu at 2.45, 1 Cu at 2.46, 1 Cu at 2.52", "off_its_site_Å": 0.39, "Bader_charge": -0.75, "moment_μB": 0.0}}}], "greatest_binding_energy_of_these_eV": {"r²SCAN": 0.316, "PBEsol": 0.24, "RPBE": 0.28}, "the_methods'_agreement": {"the_closest_form": "attracts in r²SCAN, PBEsol and RPBE", "each_method's_lowest_form": "attracts in r²SCAN, PBEsol and RPBE", "methods_that_prefer_another_form_than_r²SCAN's_by_over_0.02_eV": "none"}, "pairing_constant": {"about": "The number of pairs over the product of the lone guests' numbers, all three counted per host atom, in a dilute solution at equilibrium. It's summed over the listed forms that bind, each by its number of orientations, and has no vibrational or magnetic entropy, so it's good only to an order of magnitude at best. It's less sure where a lone guest rattles on its site, as F does in Cu, whose 24 orientations could as well count as one. The guests may not move fast enough to reach it.", "log10_at_100_°C": {"r²SCAN": 4.0, "PBEsol": 2.9, "RPBE": 3.5}, "log10_at_400_°C": {"r²SCAN": 2.1, "PBEsol": 1.5, "RPBE": 1.8}}, "atoms_near_r²SCAN's_lowest_pair_Å": "Mn 0.00 0.00 0.00; F 1.38 -1.47 -0.05; Cu -0.06 -1.83 -1.89; Cu -0.06 -1.82 1.88; Cu 1.82 0.06 -1.88; Cu 1.82 0.06 1.88; Cu -0.03 -3.60 0.00; Cu -1.81 1.81 0.00; Cu -1.82 0.00 1.81; Cu -0.01 1.81 1.81; Cu -0.01 1.81 -1.81; Cu -1.82 0.00 -1.81; Cu 1.81 1.82 0.00; Cu -1.83 -1.81 0.00; Cu 3.59 0.03 0.00; Cu 1.78 -3.59 -1.81; Cu 3.58 -1.78 -1.81; Cu 1.78 -3.58 1.80; Cu 3.57 -1.78 1.80; Cu 3.55 -3.56 0.00", "run_times": ["a reference's energy against its size, by r²SCAN in VASP (1 atoms): 138 s on 32 vCPUs (AMD EPYC).", "a reference's energy against its size, by PBEsol in VASP (1 atoms): 50 s on 32 vCPUs (AMD EPYC).", "a reference's energy against its size, by RPBE in VASP (1 atoms): 55 s on 32 vCPUs (AMD EPYC).", "a relaxation by r²SCAN at the quick settings, in VASP, 9 runs (108 to 109 atoms): 539 to 4,800 s each on 32 vCPUs (AMD EPYC, Intel Xeon).", "the strained host, for its stiffness, by r²SCAN in VASP, 6 runs (1 atoms): 391 to 592 s each on 32 vCPUs (AMD EPYC).", "tests of the perfect cell for a distortion and a moment, by r²SCAN in VASP (108 atoms): 4,659 s on 32 vCPUs (AMD EPYC).", "a single point by r²SCAN at the final settings, and on a denser mesh with its density held, in VASP, 9 runs (108 to 109 atoms): 1,331 to 49,780 s each on 32 vCPUs (AMD EPYC, Intel Xeon).", "a search with the learned potential PET-MAD, 6 runs: 42 to 115 s each on 8 vCPUs (AMD EPYC, Intel Xeon).", "a single point by PBEsol at the final settings, in VASP, 6 runs (108 atoms): 366 to 15,816 s each on 32 vCPUs (AMD EPYC, Intel Xeon).", "a single point by RPBE at the final settings, in VASP, 6 runs (108 atoms): 449 to 16,734 s each on 32 vCPUs (AMD EPYC, Intel Xeon)."]}